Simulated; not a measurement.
{"material": "amorphous SiO₂/largely crystalline HfO₂ with an oxide layer of 75% Th and 25% Ba", "family": "dipole layers between amorphous silica and largely crystalline hafnia", "design": {"dopant": "Th", "codopant": "Ba", "share": 25}, "added_cations_1e14_per_cm2": {"Ba": 1.81, "Th": 5.44}, "method": "Learned potentials made this structure. NEP89 quenched the two films, and PET-MAD relaxed them, and then, with every mass set to 25 u, melted the middle of the stack at 5000 K, held it at 3200 K for 4.5 ps, cooled it to 1400 K in 9 ps and then to 100 K, and relaxed it. r²SCAN at 500 eV (PAW, Γ point, dipole correction) then relaxed it for up to 12 steps, towards 0.12 eV/Å. Atoms tagged 0 stayed where the potentials put them, and those tagged 2 moved as one body. The undoped stacks' and crystalline oxides' values were calculated beforehand in the DFT code, with the same PAW files. A threshold shift is the vacuum step of a blank, which is the same stack with a layer of HfO₂, less this stack's.", "check_against_measurements": "This method missed its check: for six elements, differences between mean shifts were 0.32 V off, where 0.25 was allowed and predicting no change gives 0.44. That supports a large change's direction, and not its size. The other quantities are unchecked. No measured shift was compared for Ba. No measured shift was compared for Th.", "limits": "There is no silicon channel, gate metal or fixed charge, and the layer was put at the interface by hand. The potentials have no explicit long-range electrostatics. PET-MAD's energies favour large dipoles more than r²SCAN's do, so it probably exaggerates differences between layers. The slab's free faces can set its gap. The melt's height is fixed by an assumed volume for each oxide, which the added thickness mostly repeats.", "note": "This is one small glass. Its step scatters from glass to glass by 0.6 to 1.2 V, depending on the layer, so only the mean of many is a prediction. A state's shares are as the DFT code divides it among the atoms, and another division would give other shares.", "zero_of_the_shifts": "The blank only adds HfO₂ to HfO₂, which should shift nothing, yet its vacuum step lies 0.26 ± 0.05 V from that of the stack with no layer, for an unknown cause. So the zero of these shifts is unsure by about that much, and those from the blank were mostly more negative than the measured ones.", "threshold_shift_of_all_cells_V": {"mean": -0.793, "standard_error": 0.072, "cells": 128, "mean_from_the_stack_with_no_layer": -0.529}, "r2SCAN": {"vacuum_step_hafnia_less_silica_eV": -0.815, "slab_gap_eV": 3.982, "highest_filled_state_shares": {"Si": 0.04, "O": 0.93, "Hf": 0.0, "Th": 0.02, "Ba": 0.02}, "lowest_empty_state_shares": {"Si": 0.0, "O": 0.39, "Hf": 0.61, "Th": 0.0, "Ba": 0.0}, "threshold_shift_V": -0.665, "largest_force_left_eV_per_angstrom": 0.089, "dopants": {"Ba": {"effective_coordination_number": 6.45, "oxygen_bond_angstrom": 2.801, "share_of_its_oxygens_on_Si": 0.73, "share_of_its_oxygens_on_Hf": 0.27}, "Th": {"effective_coordination_number": 5.83, "oxygen_bond_angstrom": 2.349, "share_of_its_oxygens_on_Si": 0.48, "share_of_its_oxygens_on_Hf": 0.44}}, "Si_O_Si_bridges": 41, "oxygens_on_one_Si": 14, "O_O_bonds": 0}, "structure_from_the_learned_potentials": {"cell_angstrom": [10.5, 10.5, 30.0], "elements": "Si O Si O O O O O O Si O O Si O O O Si O O O Si O O O Si O O O O O Si O Si Si Si Si Si Si O O O O O Si Si O O O Si O O Si O Si Si O O Si O Si O O O O Si O O O O O Si O O Hf O O O O O O O O Hf Hf O Hf O O Hf O O O O O O O O O Hf Hf Hf Hf Hf Hf Hf O Hf O O O O O Hf Hf Hf Hf O O O Hf O O O Hf O O O Hf O O O O O Hf Hf O O O O Hf O Hf O O Th O O O O Th Th O Ba O Th Th O O O O Ba O O O O Th", "tags": "0010100110000100011111110000010100001110001101101101011001100100011011102112212211121121212121122212121112211112112122112222112222121221121212211111111111111111111111", "positions_angstrom": [[4.132, 8.754, 5.992], [2.688, 8.373, 5.29], [1.861, 8.971, 13.902], [7.721, 10.191, 6.353], [0.269, 9.0, 14.361], [3.812, 10.216, 6.6], [1.936, 1.716, 6.11], [5.694, 1.081, 9.331], [2.414, 7.492, 14.137], [5.612, 3.394, 6.704], [0.353, 2.418, 8.2], [10.269, 0.332, 6.706], [8.254, 7.881, 8.527], [9.285, 2.686, 10.399], [8.756, 3.938, 7.962], [3.432, 5.638, 8.41], [9.342, 2.672, 8.794], [4.297, 2.564, 10.479], [4.839, 8.846, 12.108], [0.332, 6.574, 18.951], [5.754, 7.974, 13.178], [6.887, 3.501, 10.606], [8.178, 3.735, 12.779], [1.038, 6.391, 9.764], [0.407, 1.832, 6.662], [3.043, 1.366, 8.38], [9.001, 9.326, 8.51], [4.945, 4.82, 6.28], [0.233, 7.231, 5.612], [2.721, 10.048, 14.797], [9.237, 6.753, 6.05], [3.266, 7.822, 10.144], [8.638, 3.799, 6.336], [2.546, 6.866, 9.035], [3.883, 5.871, 6.855], [1.753, 7.31, 6.137], [3.45, 8.978, 11.287], [6.856, 1.453, 15.723], [3.534, 10.44, 10.538], [9.83, 2.774, 5.835], [2.514, 5.866, 5.96], [5.71, 3.415, 8.308], [1.249, 2.888, 13.069], [4.498, 5.247, 13.738], [7.04, 8.724, 6.134], [8.172, 0.54, 15.817], [2.742, 3.328, 15.127], [8.46, 1.379, 8.316], [5.804, 2.71, 9.731], [2.213, 9.292, 12.304], [4.424, 7.41, 6.88], [10.061, 6.544, 10.537], [5.634, 8.903, 5.33], [7.156, 4.051, 14.017], [8.415, 3.808, 11.184], [9.16, 6.843, 7.673], [8.917, 5.226, 5.622], [4.061, 1.132, 9.625], [8.683, 7.345, 9.991], [3.354, 1.25, 6.811], [6.888, 8.104, 7.656], [9.268, 5.128, 10.863], [7.098, 3.296, 6.039], [4.581, 2.198, 6.3], [8.854, 0.055, 7.466], [4.407, 5.547, 15.358], [3.07, 4.833, 13.127], [1.863, 7.658, 7.757], [7.582, 5.471, 14.665], [5.195, 6.451, 12.948], [1.804, 4.076, 13.941], [8.114, 7.74, 5.387], [9.195, 1.494, 24.656], [7.124, 1.51, 19.109], [3.366, 3.743, 18.952], [6.386, 1.491, 24.706], [9.196, 4.996, 24.653], [8.104, 4.96, 21.013], [1.456, 3.243, 22.894], [3.951, 8.492, 24.657], [8.066, 8.549, 21.028], [5.371, 5.124, 20.824], [1.486, 8.317, 19.254], [10.49, 10.241, 24.282], [7.417, 2.882, 15.112], [4.22, 3.38, 20.678], [3.946, 1.499, 24.652], [0.31, 10.018, 18.89], [7.823, 1.493, 23.183], [3.204, 1.528, 20.891], [3.987, 6.742, 22.697], [6.291, 1.769, 17.237], [9.202, 8.494, 24.656], [5.897, 2.975, 19.712], [2.766, 8.462, 21.026], [3.943, 4.996, 24.657], [6.385, 4.992, 24.707], [3.981, 3.25, 22.697], [6.793, 5.011, 19.371], [5.24, 6.743, 24.282], [6.751, 8.587, 19.419], [2.574, 4.994, 23.181], [9.64, 3.123, 20.533], [9.452, 6.63, 20.531], [4.203, 6.778, 20.547], [6.706, 3.243, 22.893], [10.493, 6.743, 24.278], [5.707, 0.12, 19.604], [0.428, 1.172, 16.968], [8.13, 1.464, 20.976], [0.216, 1.354, 20.582], [9.232, 3.242, 22.699], [1.632, 4.969, 19.303], [1.477, 1.236, 18.642], [7.823, 4.993, 23.182], [4.018, 10.142, 20.581], [9.235, 10.241, 22.698], [1.136, 4.994, 24.704], [2.85, 6.723, 19.035], [9.523, 10.176, 20.569], [1.136, 1.492, 24.71], [6.392, 8.494, 24.708], [6.709, 10.242, 22.89], [5.235, 3.243, 24.28], [0.752, 5.149, 14.618], [8.262, 10.201, 18.904], [6.711, 6.744, 22.896], [5.243, 10.241, 24.281], [1.459, 10.243, 22.894], [3.986, 10.24, 22.7], [8.048, 6.762, 19.049], [9.236, 6.744, 22.696], [4.027, 7.843, 16.792], [2.578, 8.494, 23.183], [2.572, 1.494, 23.183], [0.665, 3.148, 18.941], [2.828, 5.003, 21.061], [1.462, 6.745, 22.888], [0.12, 4.891, 20.77], [10.486, 3.242, 24.283], [2.893, 9.934, 18.901], [7.827, 8.493, 23.184], [1.142, 8.492, 24.706], [0.077, 8.386, 20.758], [4.295, 10.004, 16.505], [8.611, 7.828, 15.864], [10.353, 7.199, 11.975], [6.1, 4.775, 17.445], [1.18, 8.398, 17.138], [6.212, 6.939, 16.441], [9.192, 7.14, 13.814], [6.286, 8.982, 17.446], [10.001, 3.479, 16.447], [5.287, 8.492, 20.826], [9.797, 9.7, 16.62], [2.231, 6.664, 16.16], [5.472, 0.974, 15.02], [1.938, 4.774, 17.239], [3.195, 1.479, 17.428], [7.348, 7.96, 12.902], [3.396, 1.588, 13.086], [8.385, 3.242, 18.911], [5.565, 3.971, 13.61], [5.527, 8.421, 14.716], [5.631, 6.829, 18.981], [4.118, 3.461, 16.872]]}, "structure_after_r2SCAN": {"cell_angstrom": [10.5, 10.5, 30.0], "elements": "Si O Si O O O O O O Si O O Si O O O Si O O O Si O O O Si O O O O O Si O Si Si Si Si Si Si O O O O O Si Si O O O Si O O Si O Si Si O O Si O Si O O O O Si O O O O O Si O O Hf O O O O O O O O Hf Hf O Hf O O Hf O O O O O O O O O Hf Hf Hf Hf Hf Hf Hf O Hf O O O O O Hf Hf Hf Hf O O O Hf O O O Hf O O O Hf O O O O O Hf Hf O O O O Hf O Hf O O Th O O O O Th Th O Ba O Th Th O O O O Ba O O O O Th", "tags": "0010100110000100011111110000010100001110001101101101011001100100011011102112212211121121212121122212121112211112112122112222112222121221121212211111111111111111111111", "positions_angstrom": [[4.132, 8.754, 5.992], [2.688, 8.373, 5.29], [1.891, 8.815, 13.875], [7.721, 10.191, 6.353], [0.301, 8.813, 14.342], [3.812, 10.216, 6.6], [1.936, 1.716, 6.11], [5.69, 1.061, 9.288], [2.462, 7.334, 14.06], [5.612, 3.394, 6.704], [0.353, 2.418, 8.2], [10.269, 0.332, 6.706], [8.254, 7.881, 8.527], [9.343, 2.681, 10.392], [8.756, 3.938, 7.962], [3.432, 5.638, 8.41], [9.342, 2.672, 8.794], [4.309, 2.531, 10.477], [4.875, 8.76, 12.092], [0.4, 6.274, 18.879], [5.783, 7.824, 13.125], [6.93, 3.442, 10.569], [8.213, 3.608, 12.763], [1.03, 6.37, 9.729], [0.407, 1.832, 6.662], [3.043, 1.366, 8.38], [9.001, 9.326, 8.51], [4.945, 4.82, 6.28], [0.233, 7.231, 5.612], [2.754, 9.88, 14.771], [9.237, 6.753, 6.05], [3.294, 7.797, 10.123], [8.638, 3.799, 6.336], [2.546, 6.866, 9.035], [3.883, 5.871, 6.855], [1.753, 7.31, 6.137], [3.483, 8.927, 11.284], [6.897, 1.248, 15.636], [3.571, 10.391, 10.527], [9.83, 2.774, 5.835], [2.514, 5.866, 5.96], [5.71, 3.415, 8.308], [1.187, 2.773, 12.963], [4.509, 5.086, 13.636], [7.04, 8.724, 6.134], [8.236, 0.366, 15.71], [2.718, 3.142, 15.005], [8.46, 1.379, 8.316], [5.805, 2.683, 9.72], [2.234, 9.219, 12.286], [4.424, 7.41, 6.88], [10.064, 6.534, 10.519], [5.634, 8.903, 5.33], [7.155, 3.891, 13.976], [8.442, 3.768, 11.178], [9.16, 6.843, 7.673], [8.917, 5.226, 5.622], [4.066, 1.105, 9.623], [8.67, 7.317, 9.977], [3.354, 1.25, 6.811], [6.888, 8.104, 7.656], [9.256, 5.127, 10.908], [7.098, 3.296, 6.039], [4.581, 2.198, 6.3], [8.854, 0.055, 7.466], [4.434, 5.337, 15.261], [3.071, 4.684, 13.036], [1.863, 7.658, 7.757], [7.548, 5.313, 14.626], [5.172, 6.32, 12.857], [1.797, 3.928, 13.834], [8.114, 7.74, 5.387], [9.299, 1.173, 24.575], [7.199, 1.215, 19.024], [3.407, 3.394, 18.881], [6.49, 1.171, 24.626], [9.3, 4.676, 24.573], [8.189, 4.637, 20.925], [1.56, 2.922, 22.814], [4.055, 8.172, 24.576], [8.155, 8.235, 20.944], [5.443, 4.815, 20.73], [1.558, 8.024, 19.18], [10.594, 9.92, 24.202], [7.4, 2.717, 15.065], [4.291, 3.069, 20.594], [4.05, 1.178, 24.571], [0.403, 9.741, 18.85], [7.927, 1.173, 23.103], [3.28, 1.214, 20.831], [4.091, 6.421, 22.617], [6.325, 1.469, 17.164], [9.306, 8.174, 24.576], [5.976, 2.653, 19.663], [2.848, 8.158, 20.946], [4.047, 4.676, 24.577], [6.489, 4.671, 24.627], [4.085, 2.929, 22.617], [6.86, 4.699, 19.289], [5.344, 6.422, 24.202], [6.819, 8.298, 19.363], [2.678, 4.674, 23.101], [9.711, 2.834, 20.443], [9.529, 6.327, 20.441], [4.283, 6.476, 20.462], [6.81, 2.923, 22.813], [10.597, 6.422, 24.198], [5.794, -0.175, 19.553], [0.481, 0.883, 16.922], [8.217, 1.154, 20.89], [0.297, 1.073, 20.526], [9.336, 2.921, 22.619], [1.706, 4.669, 19.228], [1.558, 0.949, 18.572], [7.927, 4.673, 23.102], [4.097, 9.839, 20.5], [9.339, 9.921, 22.618], [1.24, 4.673, 24.624], [2.922, 6.424, 18.963], [9.612, 9.888, 20.494], [1.24, 1.171, 24.63], [6.496, 8.174, 24.628], [6.813, 9.922, 22.81], [5.339, 2.923, 24.2], [0.766, 5.008, 14.548], [8.352, 9.908, 18.814], [6.815, 6.424, 22.816], [5.347, 9.921, 24.201], [1.563, 9.923, 22.814], [4.09, 9.919, 22.619], [8.123, 6.439, 18.954], [9.34, 6.424, 22.616], [4.069, 7.597, 16.717], [2.682, 8.174, 23.102], [2.676, 1.173, 23.103], [0.721, 2.859, 18.858], [2.911, 4.691, 20.982], [1.566, 6.424, 22.808], [0.205, 4.592, 20.699], [10.59, 2.921, 24.202], [2.98, 9.647, 18.822], [7.931, 8.173, 23.104], [1.246, 8.171, 24.625], [0.158, 8.08, 20.684], [4.381, 9.757, 16.441], [8.641, 7.613, 15.792], [10.391, 7.224, 11.923], [6.1, 4.5, 17.378], [1.178, 8.114, 17.078], [6.25, 6.681, 16.391], [9.234, 6.972, 13.754], [6.364, 8.709, 17.395], [10.116, 3.16, 16.328], [5.362, 8.192, 20.765], [9.799, 9.444, 16.605], [2.256, 6.434, 16.062], [5.513, 0.784, 14.918], [2.032, 4.512, 17.157], [3.238, 1.212, 17.307], [7.369, 7.777, 12.828], [3.358, 1.404, 13.064], [8.446, 2.939, 18.809], [5.587, 3.818, 13.49], [5.572, 8.23, 14.676], [5.709, 6.549, 18.922], [4.128, 3.203, 16.772]]}, "run_times": ["melt and quench of 2 cells with the learned potential PET-MAD, 64 runs (166 atoms): 2,287 to 4,981 s each on 4 vCPUs (AMD EPYC, Intel Xeon).", "r²SCAN relaxation, 128 runs (166 atoms): 161 to 1,592 s each on 16 vCPUs (AMD EPYC, Intel Xeon).", "HSE06 single point, 4 runs (166 atoms): 442 to 631 s each on 16 vCPUs (AMD EPYC)."]}